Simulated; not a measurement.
{"formula": "AgZnPS4", "space_group": "I-4", "property": "relaxed structure and formation energy", "method": {"name": "r²SCAN", "program": "dft", "known_error": "On compounds other than oxides and halides in our tests, it missed measured formation enthalpies by 0.06 eV per atom and volumes by 1.6% on average. Its competing phases and elements may have used any of our builds. Put on one zero, their energies agreed within 0.13 meV per atom in nine of ten, but about one magnetic run in fifty ended in another state."}, "notes": ["A learned potential took the relaxation's first steps, and DFT finished it. No distortion of lower symmetry was looked for, except any that an order of spins or orbitals brings, so the crystal may be unstable against one.", "The hull is built from a list of measured and predicted phases of these elements, in the same method. Most of those were relaxed by a learned potential and then loosely by DFT, which in a few left the potential's cell as it was.", "In our tests the cohesive energies of 22 transition metals missed by 0.4 eV per atom on average, and a compound carries its elements' errors in proportion.", "r²SCAN puts Cu's and Ag's filled d levels too high, so such a compound's gap is typically 0.6 to 1.1 eV too narrow, and can close."], "structure": {"cell": {"a": 5.797, "c": 9.269}, "sites": [["Ag", "2a", 0, 0, 0], ["Zn", "2b", 0, 0, 0.5], ["P", "2c", 0, 0.5, 0.25], ["S", "8g", 0.2026, 0.2693, 0.3611]], "relaxed_in": "r²SCAN", "before_relaxation": {"source": "a calculated one from the Open Quantum Materials Database", "space_group": "I-4", "cell": {"a": 5.85, "c": 9.247}, "sites": [["Ag", "2a", 0, 0, 0], ["Zn", "2b", 0, 0, 0.5], ["P", "2c", 0, 0.5, 0.25], ["S", "8g", 0.2034, 0.2701, 0.3609]]}}, "values": {"formation_energy_eV_per_atom": -0.47, "energy_above_hull_meV_per_atom": 0, "cohesive_energy_eV_per_atom": 3.26, "band_gap_eV": 2.79, "gap_is_direct": false, "least_direct_gap_eV": 2.85, "density_g_per_cm3": 3.54, "volume_Å3_per_atom": 22.25, "magnetic_order": "none", "dimensions_of_bonding": 3, "is_polar": false, "nearest_neighbours_Å": {"P–S": 2.06, "Zn–S": 2.34, "Ag–S": 2.53}, "neighbours": {"Ag": "4 S at 2.53 Å [AgS₄ tetrahedron, angles 105 to 119°]", "Zn": "4 S at 2.34 Å [ZnS₄ tetrahedron]", "P": "4 S at 2.06 Å", "S": "1 P at 2.06 Å, 1 Zn at 2.34 Å and 1 Ag at 2.53 Å"}, "lowest_mixture_of_other_formulas": [{"formula": "Zn3P2S8", "space_group": "P-4n2", "share_of_atoms": 0.619, "formation_energy_eV_per_atom": -0.582, "structure_is_from": "the Materials Project"}, {"formula": "Ag3PS4", "space_group": "Pmn2_1", "share_of_atoms": 0.381, "formation_energy_eV_per_atom": -0.266, "structure_is_from": "the Materials Project"}], "energy_above_that_mixture_meV_per_atom": -9}, "measured": ["Measured on AgZnPS4 (Pna21): band gap 2.76 eV (powder, optical gap).", "Measured on AgZnPS4 (phase not stated): band gap 2.76 eV.", "Measured on ZnAgPS4 (orthorhombic, Pna21): density 3.829 g/cm³ (calculated from X-ray cell).", "Measured on ZnAgPS4 (Pna21): optical gap 2.76 eV (at an unstated temperature).", "Measured on ZnAgPS4 (Pna21): volume 20.59 Å³/atom (diffraction)."], "notes_on_the_results": {"notes": ["Through its 4 S, Ag shares corners with 4 Zn and 4 P. Through its 4 S, Zn shares corners with 4 Ag and 4 P. Through its 4 S, P shares corners with 4 Ag and 4 Zn.", "The formation energy is relative to fcc Ag, hcp Zn, black P (measured enthalpies usually start from red P or else from white P, which lies higher) and orthorhombic S₈.", "Another structure of this formula, a measured one (COD 2018856) in space group Pna2_1, lies 2 meV per atom below the crystal, which counts as a tie, and its volume is about 6% smaller.", "The relaxed crystal is itself among the listed phases, one from OQMD.", "No moments survive from a start with parallel spins.", "The band gap is indirect, from the zone-boundary point k = (0.5, 0.5, 0) to the zone-boundary point k = (0.5, 0.5, 0.5). The least direct gap lies at the zone-boundary point k = (0.5, 0.5, 0). Here k is in the reciprocal axes of the conventional cell."]}, "run_times": {"relaxation_and_ground_state": ["The learned potential PET-MAD, first guess at the structure, which DFT may not use (7 atoms): 11 s on 4 vCPUs (AMD EPYC).", "r²SCAN single point, 2 runs (7 atoms): 8 s (4×4×4 k-mesh, spin-polarised) and 11 s (245 k-points) on 4 vCPUs (AMD EPYC).", "r²SCAN relaxation (7 atoms, 4×4×4 k-mesh, 5 steps): 10 s on 4 vCPUs (AMD EPYC).", "r²SCAN single point with band energies, 3 runs (7 atoms, 4×4×4 k-mesh): from 7 s (bands at 15 k-points) to 13 s (bands at 63 k-points) on 4 vCPUs (AMD EPYC), summing to 29 s.", "Together these used 4.6 vCPU-minutes."]}}